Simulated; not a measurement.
{"formula": "CoSb3", "space_group": "Im-3", "property": "sound speeds, the Debye temperature, and rough estimates of the thermal conductivity", "method": {"name": "Christoffel's equation for sound, starting from the crystal as relaxed in LDA", "program": "dft", "run_in": "LDA", "by_quantity": ["Debye temperature, longitudinal speed of sound, transverse speed of sound: LDA, from the elastic constants"], "in_general": "The elastic constants, from strained cells in the ground state's own method, give the speeds and the Debye temperature. Cahill's model gives the conductivity of a glass, and Slack's formula a rough one for the crystal, with no scattering calculated and the anharmonicity guessed from Poisson's ratio. In our test on 51 measured crystals, with r²SCAN's elastic constants, Slack's was typically off by a factor of 2.6, either way. The ground state's own program gives the stresses. Our own scripts fit the elastic constants to them, and apply the published formulas."}, "values": {"longitudinal_sound_speed_of_a_polycrystal_in_km/s": 4.91, "shear_sound_speed_of_a_polycrystal_in_km/s": 2.89, "Debye_mean_of_the_sound_speeds_in_km/s": 3.19, "highest_sound_speed_in_any_direction_in_km/s": 5.22, "lowest_sound_speed_in_any_direction_in_km/s": 2.66, "acoustic_impedance_of_a_polycrystal_in_MRayl": 39.0, "Debye_temperature_from_the_elastic_constants_in_K": 338, "least_lattice_thermal_conductivity_at_300_K_by_Cahill's_model_in_W/(m_K)": 0.7, "lattice_thermal_conductivity_at_300_K_by_Slack's_formula_in_W/(m_K)": 9.6}, "structure": {"cell": {"a": 8.916}, "sites": [["Co", "8c", 0.25, 0.25, 0.25], ["Sb", "24g", 0, 0.1599, 0.3328]], "relaxed_in": "LDA", "starting_structure": "a measured one from the Crystallography Open Database"}, "notes_on_the_results": {"notes": ["Sound, from the elastic constants by the DFT code's LDA: in a polycrystal 4.91 km/s lengthwise and 2.89 in shear, from a bulk modulus of 103 GPa, a shear modulus of 66.5 GPa and a density of 7.95 g/cm³. Its acoustic impedance is 39.0 MRayl.", "The three waves' speeds in km/s are 5.22, 2.66 and 2.66 along a. Over all directions they range from 2.66 to 5.22.", "Debye temperature: 338 K, from a mean speed of 3.19 km/s, which is over the single crystal's directions and weights the slowest waves most.", "Cahill's model gives 0.70 W/(m K) at 300 K for the conductivity that its lattice would have as a glass, which is roughly the least that it could have.", "Slack's formula gives 9.6 W/(m K) at 300 K, for 16 atoms in the primitive cell and a Grüneisen parameter of 1.43, which is only guessed from Poisson's ratio, 0.23. No scattering of phonons was calculated."]}, "run_times": {"this_calculation": ["LDA relaxation in a fixed cell for the elastic constants, 2 runs (16 atoms, 9×9×9 k-mesh): 2.5 min (4 steps) and 2.9 min (5 steps) on 16 vCPUs (AMD EPYC)."]}}